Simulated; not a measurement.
{"formula": "C20H16Cl6N4O4", "space_group": "P-1", "property": "refractive index and optical absorption", "method": {"name": "r²SCAN+rVV10 by independent particles, moved to HSE06's gap, without excitons, local fields, phonons or spin–orbit coupling", "program": "dft", "known_error": "In our tests on three crystals of molecules or rare-gas atoms the refractive index was 6 to 9% too high, partly because their relaxed cells are denser than the measured ones."}, "notes": ["Local fields, which are strong in a molecule or a molecular ion, would lower the index most along its bonds, and can halve the birefringence, though they hardly changed a carbonate's.", "The onsets rest on HSE06's gap, which is too narrow in such crystals, and leave out excitons, which lower a real edge and so take back much of that error, or reverse it. In our two tests, that gap lay 0.3 and 0.4 eV above the measured edge of absorption.", "Coordinates of k are in the reciprocal axes of the conventional cell."], "caution": "The crystal's structure or ground state is in some doubt; see the notes after the results.", "structure": {"cell": {"a": 7.308, "b": 8.827, "c": 9.275, "alpha": 98.99, "beta": 95.16, "gamma": 102.04}, "sites": [["C", "2i", 0.0328, 0.017, 0.1566], ["C", "2i", 0.048, 0.872, 0.9028], ["C", "2i", 0.0807, 0.8874, 0.0715], ["C", "2i", 0.23, 0.7124, 0.4764], ["C", "2i", 0.2389, 0.4452, 0.7767], ["C", "2i", 0.2543, 0.4749, 0.0335], ["C", "2i", 0.3057, 0.3098, 0.769], ["C", "2i", 0.3222, 0.341, 0.0335], ["C", "2i", 0.3499, 0.2559, 0.8992], ["C", "2i", 0.4234, 0.115, 0.8926], ["H", "2i", 0.1331, 0.7218, 0.558], ["H", "2i", 0.1688, 0.6304, 0.9055], ["H", "2i", 0.2032, 0.4946, 0.6813], ["H", "2i", 0.2015, 0.7697, 0.3838], ["H", "2i", 0.2294, 0.5474, 0.1314], ["H", "2i", 0.3249, 0.2475, 0.6633], ["H", "2i", 0.3547, 0.3015, 0.1357], ["H", "2i", 0.4398, 0.051, 0.7856], ["O", "2i", 0.0969, 0.7605, 0.8275], ["O", "2i", 0.1435, 0.7832, 0.121], ["N", "2i", 0.2161, 0.5242, 0.9068], ["N", "2i", 0.4671, 0.0676, 0.0129], ["Cl", "2i", 0.066, 0.0354, 0.3466], ["Cl", "2i", 0.2064, 0.508, 0.4046], ["Cl", "2i", 0.4615, 0.8013, 0.5653]], "relaxed_in": "r²SCAN+rVV10", "starting_structure": "a measured one from the Crystallography Open Database"}, "values": {"refractive_index_at_long_wavelengths": 1.95, "electronic_permittivity": 3.82, "refractive_index_at_589_nm": 2.02, "refractive_index_at_589_nm_by_polarisation": {"at 27° from a": 1.38, "at 25° from c": 1.97, "at 21° from b": 2.54}, "birefringence_at_long_wavelengths": 0.521, "birefringence_at_589_nm": 1.165, "abbe_number": null, "onset_of_direct_absorption_at_1_per_μm_eV": 1.52, "onset_above_band_gap_eV": 0.01, "onset_of_direct_absorption_at_10_per_μm_eV": 2.55, "direct_absorption_at_589_nm_per_μm": 0, "efficiency_of_an_ideal_solar_cell_0.5_μm_thick_by_direct_absorption_percent": 19.9}, "ground_state": {"method": "r²SCAN+rVV10", "program": "dft", "energy_above_hull_meV_per_atom": 335, "magnetic_order": "none"}, "notes_on_the_results": {"notes": ["Every transition is moved up by 0.65 eV, which makes the least direct gap 1.52 eV, as in HSE06. That is also its band gap, to within 0.02 eV.", "The transition across r²SCAN+rVV10's least direct gap, at the zone-boundary point k = (0, 0.5, −0.5), is weak: its Kane energy 2|p|²/m is 0.11 eV, as a mean over polarisations. The first transition at that point whose mean Kane energy is 1 eV or more lies 1.76 eV higher.", "Some polarisation reaches 1 per μm at 1.52 eV, and each has done so by 2.40 eV. But they don't all reach it at once until 3.26 eV.", "Up to 9 eV, the mean ε₂, smoothed by 0.1 eV, has 8 peaks, of which the lowest in energy and the most prominent are 1.3 at 1.6 eV, 6.2 at 3.4 eV, 2.3 at 5.5 eV and 3.4 at 6.3 eV.", "The mean index rises by 0.3530 from 656 to 486 nm, for an Abbe number of 2.9, which doesn't count, since the crystal absorbs at or near those wavelengths.", "Sunlight (AM1.5G) offers 28.6 mA/cm² above the band gap of 1.51 eV, of which a film 500 nm thick on a mirror, with no reflection at its front, absorbs 17.9. With only the radiative loss of a perfect absorber with that gap, a film's efficiency would be 19.9%.", "The remaining notes are on the crystal's structure and ground state.", "In our tests on crystals of molecules, so narrow a gap in r²SCAN+rVV10 was typically 25 to 40% narrower than HSE06's, which may itself be too narrow."]}, "run_times": {"this_property": ["HSE06 single point with band energies (50 atoms, 24 k-points, bands at 5 k-points): 65 s on 32 vCPUs (Intel Xeon).", "r²SCAN+rVV10 single point with independent-particle optics (50 atoms, 60 k-points, 223 bands, k·p interpolation between the k-points): 91 s on 16 vCPUs (Intel Xeon).", "r²SCAN+rVV10 single point with independent-particle optics (50 atoms, 60 k-points, 1 k-point for the optics, 62 empty bands): 43 s on 16 vCPUs (AMD EPYC).", "Together these used 70 vCPU-minutes."]}}